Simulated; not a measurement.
{"film": "amorphous In–Ga–Zn oxide (In:Ga:Zn = 5:1:3)", "defect": "one added H", "method": "Plane-wave PAW DFT in VASP 6.6.1, with the potentials In_d, Ga_d_GW, Zn, O and H, at 450 eV, in a periodic amorphous cell of about 72 metal atoms, made self-consistent at the one k-point (¼, ¼, ¼). Each run begins with a rough one in PBEsol, which in a charged cell gives a BRMIX warning, as it starts from neutral atoms. Every run is a single point at a structure that r²SCAN relaxed in our DFT code, in a cell that a learned potential had quenched. A defect's structure is a minimum from a search about one site. It needn't be the lowest there, nor its charge the stable one. The cell has one defect for about 100 O, and a uniform background cancels any charge. Its O are matched to the perfect film's by the least movement, which also names any vacant site, and a distance from the defect is from the nearest of that site and its H. r²SCAN and LAK are meta-GGAs, and HSE06 is a screened hybrid. A shift is a core electron's binding energy, as XPS sees it, less its element's mean in the perfect cell. An initial-state shift has no hole, and is that of the depth of r²SCAN's 1s level, for the metals too. A shift with the hole comes from the cost in total energy of taking an electron from one atom's O 1s, In 3d, Ga 2p or Zn 2p shell and out of the cell, while the valence electrons relax, without spin, and the atoms and the other core electrons are held. That cost less the 1s level's depth is set against its mean over eight O, or two atoms of that metal, drawn at random from the perfect cell, and the difference is added to the initial-state shift. A defect's cell is aligned with the perfect one on the levels of the half of the atoms that lie furthest from the defect. The atoms described are any hydroxyl's O, the nearest metal to any H on metal and, where electrons are trapped, the nearby metal or pair of metals whose spheres gain most s electrons in r²SCAN. Beside an H, those must also match the metals that hold the electrons in our DFT code. If that leaves no O or no metal, the most changed one is added, which is that within 4 Å whose 1s level the defect moves most, up or down. In, Ga and Zn count as bonded to O within 2.65, 2.35 and 2.5 Å, and to H within 2.45, 2.2 and 2.25, and H to O within 1.3.", "film's_making": "The film is modelled by 6 cubic, periodic and stoichiometric cells of 168 atoms, with no surface and no hydrogen of their own. A learned potential cooled each from a melt, at 10 K/ps from 1,900 to 700 K, at no pressure. 2 more of this film's cells were dropped for beginning to crystallise. r²SCAN relaxed the cells to zero pressure, though a cube keeps a shear stress of about 1 GPa, and aged them: it put a vacancy (neutral, and +2) or a proton at each O, or a hydride beside each metal atom, relaxed, undid that and relaxed again, and kept any form that was over 0.04 eV lower with no O–O or metal–metal bond. A wider search can still find lower ones. A sputtered or ALD film isn't made so, and its structure may differ.", "known_errors": "An initial-state shift can have the wrong sign beside a defect: in our first 450 or so defects, r²SCAN's hole added 0.4 to 1.0 eV at a hydroxyl, and took 0.3 to 1.0 eV from a metal with trapped electrons, 0.2 ± 0.1 from a hydride's metal and 0.1 ± 0.2 from an O beside a vacancy. Beside a charged defect that was alone, with no free carriers, the shifts would be roughly 0.2 eV higher for each positive charge and lower for each negative one, which can be 100% of them, and that isn't added. The few drawn atoms leave the zero of the shifts with a hole unsure by about 0.04 eV, or 8% of a shift of 0.5 eV. In five defects' cells, a cutoff of 600 eV or four k-points moved r²SCAN's shifts by at most 0.01 eV, or 2% of their mean size. Between gases, such shifts were within about 5% of those of PySCF with all electrons, though each metal had only two or three gases. No larger cell was tried, and no second code has repeated a film.", "lab_check": "Against hydroxyls' measured O 1s shifts in eight crystalline hydroxides and oxyhydroxides, r²SCAN's were 14% (0.16 eV) off on average, mostly too small, which passes our bar of 25%. LAK's and HSE06's were 12% off. In amorphous InGaZnO₄, ZnGa₂O₄ and ZnAl₂O₄, seven separations of O 1s from a metal's line, less the same in that metal's own oxide, were 92% (0.23 eV) off in r²SCAN, which misses that bar, though the sources themselves scatter by 0.1 to 0.3 eV. The shifts of metal–metal bonds in GaSe and InSe had the right sign and were 33% too small, but are too few for a test. No shift at a vacancy or a hydride was checked.", "series": "XPS shifts: added H atoms in amorphous In–Ga–Zn oxide (In:Ga:Zn = 5:1:3)", "cell": {"name": "cell 6, site 130", "atoms_with_no_defect": "In40 Ga8 Zn24 O96", "side_Å": 12.89, "film's_density_g/cm³": 6.31}, "charge": "−1", "hydrogen_is": "a hydroxyl", "atoms_within_4_Å_of_the_defect_or_described_below,_by_their_numbers_in_this_cell,_xyz_in_Å": "H 168: 0.00 0.00 0.00; O 109: 0.60 -0.72 -0.33; O 130: -0.86 1.43 0.46; O 91: -0.15 -1.16 2.09; In 30: 1.26 2.01 0.76; Zn 63: 1.67 -1.33 1.30; In 5: -0.85 -2.35 0.03; In 22: -1.84 1.10 -1.49; In 25: 1.41 -0.17 -2.24; O 74: -2.51 -0.79 -0.53; O 102: -0.64 -0.29 -2.71; Zn 50: -0.92 0.64 2.60; O 95: 1.88 1.68 -1.29; O 164: 2.48 0.55 1.83; Zn 58: -3.29 -0.20 1.12; O 123: 1.08 -3.36 0.58; O 111: 0.51 2.08 2.88; O 134: -0.97 3.11 -1.95; O 120: -0.98 -3.23 -1.92; O 132: 2.41 -1.98 -2.32; O 119: -2.91 1.12 2.47; O 86: 3.49 -1.76 0.76; In 39: -2.94 -3.58 1.52", "about_this_form": ["In r²SCAN this form's highest filled level lies over the conduction edge or within 0.3 eV of it, so in a larger cell the band may take its electrons.", "Its H is bonded as at charge +1, and metals nearby trap the two further electrons. Except in Ga-rich films with no In, such forms nearly always lie over their site's form at +1 in HSE06, even with the Fermi level at the conduction edge.", "The film doesn't go back once this defect is undone, so its changes include a lasting rearrangement."], "atoms": [{"line": "O 1s of atom 109", "is": "a hydroxyl's O", "neighbours_(and_how_many_O_each_metal_has)": "Zn at 2.05 Å (5 O), In at 2.15 Å (5 O), In at 2.21 Å (5 O); H at 0.995 Å", "from_the_defect_Å": 0.99, "in_the_perfect_film": "Zn at 2.01 Å (5 O), In at 2.10 Å (6 O), In at 2.10 Å (5 O), In at 2.27 Å (6 O)", "moved_from_there_Å": 0.38, "initial-state_shift_in_r²SCAN_eV": 0.58, "of_which_the_change_from_the_perfect_film_eV": 0.95, "shift_with_the_hole_eV": {"r²SCAN": 1.23, "LAK": 1.35, "HSE06": 1.21}}, {"line": "In 3d of atom 39", "is": "a metal with a share of the trapped electrons", "neighbours": "O at 2.08, 2.10, 2.14 and 2.25 Å; nearest metal In at 2.84 Å", "from_the_defect_Å": 4.87, "in_the_perfect_film": "O at 2.06, 2.08, 2.08, 2.15 and 2.22 Å; nearest metal Zn at 3.20 Å", "moved_from_there_Å": 0.36, "s_electrons_gained_in_r²SCAN": 0.1, "initial-state_shift_in_r²SCAN_eV": -0.15, "of_which_the_change_from_the_perfect_film_eV": 0.18, "shift_with_the_hole_eV": {"r²SCAN": -0.82, "LAK": -0.92, "HSE06": -0.92}}, {"line": "In 3d of atom 5", "is": "a metal with a share of the trapped electrons", "neighbours": "O at 2.14, 2.21, 2.25, 2.35 and 2.48 Å; nearest metal In at 2.84 Å", "from_the_defect_Å": 2.5, "in_the_perfect_film": "O at 2.08, 2.10, 2.12, 2.16 and 2.32 Å; nearest metal Zn at 2.77 Å", "moved_from_there_Å": 0.48, "s_electrons_gained_in_r²SCAN": 0.1, "initial-state_shift_in_r²SCAN_eV": 0.05, "of_which_the_change_from_the_perfect_film_eV": -0.03, "shift_with_the_hole_eV": {"r²SCAN": -0.67, "LAK": -0.72, "HSE06": -0.8}}], "other_atoms_within_4_Å": {"columns": "the atom (and its neighbours), its distance from the defect in Å, its initial-state shift in r²SCAN, and the change in that from the perfect film, in eV", "rows": ["O 130 (In3Zn) 1.73 -0.34 -0.25", "O 91 (In2Zn2) 2.39 -0.20 -0.14", "In 30 (6 O) 2.49 0.22 -0.13", "Zn 63 (5 O) 2.50 0.02 0.01", "In 22 (6 O) 2.61 0.18 0.15", "In 25 (5 O, was 6 O) 2.66 0.18 0.21", "O 74 (In2Zn2) 2.68 0.00 -0.42", "O 102 (In2Zn2) 2.80 -0.19 -0.10", "Zn 50 (5 O) 2.83 -0.27 -0.28", "O 95 (In4) 2.83 0.29 0.24", "O 164 (In3Zn) 3.13 0.16 0.12", "Zn 58 (4 O) 3.48 -0.07 -0.49", "O 123 (In2Zn2) 3.58 -0.26 -0.21", "O 111 (In3Zn) 3.59 -0.05 -0.13", "O 134 (In4, was In3) 3.80 -0.21 0.12", "O 120 (In2Zn) 3.88 -0.34 -0.23", "O 132 (InZn3) 3.88 0.04 0.20", "O 119 (InZn3) 3.98 -0.05 0.00", "O 86 (In2Zn2) 3.98 -0.07 0.02"]}, "initial-state_shifts_in_r²SCAN_of_the_cell's_95_O_other_than_a_hydroxyl's": {"mean_change_from_the_perfect_film_of_the_13_within_4_Å_eV": -0.06, "greatest_eV": {"here": 0.51, "at_the_same_sites_in_the_perfect_film": 0.65}, "number_over_+0.8_eV": {"here": 0, "at_the_same_sites_in_the_perfect_film": 0}}, "rough_addition_to_the_shifts_beside_the_defect_if_it_were_alone,_with_no_background_or_free_carriers,_as_a_point_charge_in_the_film's_calculated_static_permittivity_eV": -0.19, "mean_seconds_for_one_hole_on_16_vCPUs,_with_the_last_two_starting_from_r²SCAN's_orbitals": {"the start in PBEsol": 235, "r²SCAN": 434, "LAK": 474, "HSE06": 2390}, "run_times": ["r²SCAN ground state, with core levels and field gradients, in VASP, 2 runs (168 to 169 atoms): 766 to 940 s each on 16 vCPUs (AMD EPYC, Intel Xeon).", "single points with a core hole in r²SCAN, then LAK, then HSE06, in VASP, 3 runs (169 atoms): 3,227 to 4,020 s each on 16 vCPUs (AMD EPYC, Intel Xeon).", "LAK ground state, with core levels and field gradients, in VASP (169 atoms): 1,139 s on 16 vCPUs (AMD EPYC).", "HSE06 ground state, with core levels and field gradients, in VASP (169 atoms): 3,179 s on 16 vCPUs (AMD EPYC)."]}